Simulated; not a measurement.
{"formula": "Li4UO5", "space_group": "I4/m", "property": "point defect", "of": {"defect": "Nb on U's site"}, "method": {"name": "HSE06 supercell at one k-point, with the atoms held where r²SCAN left them after a search in PBEsol, and corrected for its size", "program": "VASP 6.6.1, with our DFT code for the band gap and the permittivities, and pydefect 0.10.1 for the correction", "known_error": "Only two deep acceptors' levels were checked, which were 0.06 and 0.13 eV deeper than measured; it binds localised holes less deeply than our study in r²SCAN, by up to 2 eV in the widest gaps."}, "notes": ["Charges from +1 to −1 were calculated, in a supercell of 80 atoms whose images lie 9.5 Å apart. There, at one mean-value k-point, away from Γ, VASP relaxed nine defect structures with PBEsol, and then, with r²SCAN, the best at each charge that the defect held. A relaxation stops, often at its first step in the second functional, once it is predicted to gain under 4 meV more in the first or 8 meV in the second, and that gain is counted. One that runs out of steps may have up to 50 meV left. The size correction (after Kumagai and Oba) uses a static permittivity of 13 to 22 by axis.", "Where Nb has a partly filled d or f shell, its levels are less sure, since its structures and spins come from semilocal functionals, and a hybrid too can misplace such a shell. Much of the conduction-band bottom lies on U, whose 5f levels r²SCAN misplaces, so the defect's levels are less sure than usual.", "This Nb has no valence electron left to give once the defect's charge is −1, so at +1 the further holes are on the host's atoms. Only the nearest neighbours are listed, so longer bonds may be left out.", "The remaining notes are on the crystal's structure and ground state.", "Where empty 5f levels set the gap, that in r²SCAN can be far narrower than a hybrid functional's, and we haven't tested it against measurement.", "With spin–orbit coupling a gap in r²SCAN is usually too narrow, so it needn't be nearer the real one than the gap without."], "caution": "Some of these results are doubtful; see the notes after them.", "values": {"host_band_gap_eV": 4.03, "stable_charges": [1, -1], "transition_levels": [{"charges": "+1/-1", "above_valence_band_eV": 1.02, "below_conduction_band_eV": 3.02}]}, "structure": {"cell": {"a": 6.689, "c": 4.44}, "sites": [["Li", "8h", 0.1854, 0.4191, 0], ["U", "2a", 0, 0, 0], ["O", "2b", 0, 0, 0.5], ["O", "8h", 0.0868, 0.7112, 0]], "relaxed_in": "r²SCAN", "starting_structure": "a calculated one from the Materials Project"}, "ground_state": {"method": "r²SCAN", "program": "our DFT code", "energy_above_hull_meV_per_atom": 0, "magnetic_order": "none"}, "notes_on_the_results": {"notes": ["VASP then ran HSE06 on three of the defect's structures and on the perfect cell, with the atoms held. Those are the states that were stable in r²SCAN or might become so, with any other spin that lay lowest in PBEsol but that neither of the two could hold, and the hybrid hasn't tested any other charge. The valence-band top is the perfect cell's highest level, moved by r²SCAN's step from its k-point to the true top, and the gap of 4.0 eV is HSE06's by our DFT code. These values leave out spin–orbit coupling, which narrows the ground state's gap by 0.42 eV.", "As the Fermi level rises through the gap, the defect's charge goes from +1 to −1. (+1/−1) lies 1.02 eV above the valence-band top and 3.02 eV below the conduction-band bottom. It takes more than one electron at once (negative U), and there the charge 0 lies 0.20 eV higher.", "Counting from the valence-band top, the study from r²SCAN's energies, in the same gap, has (+1/0) unsettled at 0.61 eV; (0/−1) at 1.15 eV. That study's energy at a charge of 0 isn't plain r²SCAN's, whose self-interaction tends to spread a carrier. The trapped hole's energy is taken from its orbital, as calculated in the same structure without that carrier.", "At a charge of −1, it has 6 O at 2.00 to 2.10 Å, where U had 6 O at 2.02 to 2.22 Å. At a charge of +1, it has 6 O at 1.87 to 2.12 Å, where U had 6 O at 2.02 to 2.22 Å, and lies 0.3 Å off the site, and two O have formed a bond of 1.54 Å.", "With self-interaction taken out, the study in r²SCAN traps a hole 1.15 eV from the valence-band top, at a charge of 0. Methods can differ by half an eV or more on such a carrier, even on one structure.", "HSE06 often makes so wide a gap too narrow, by a few tenths of an eV or, in the widest, by over 2 eV, so levels may lie further from one edge or both than is given, and one just inside the true gap may be missed.", "The remaining notes are on the crystal's structure and ground state.", "Learned potentials relaxed some other structures of this formula and put them higher, and DFT didn't calculate them, so one may still be lower."]}, "run_times": {"this_property": ["Our DFT code, r²SCAN single point (10 atoms, 96 k-points): 4 s on 4 vCPUs (AMD EPYC).", "Our DFT code, HSE06 single point with band energies (10 atoms, 5×5×5 k-mesh, bands at 5 k-points): 42 s on 16 vCPUs (AMD EPYC).", "Our DFT code, r²SCAN single point with band energies (10 atoms, 7×7×7 k-mesh, bands at 4 k-points): 9 s on 4 vCPUs (AMD EPYC).", "Our DFT code, r²SCAN DFPT Γ-point phonons, permittivity and Born charges with their ground state (10 atoms, 160 k-points, 640-point k-mesh for the field's response in a reduced basis, 1,024-point k-mesh for the sum of the electric susceptibility): 1.9 min on 16 vCPUs (AMD EPYC).", "pydefect, finite-size charge corrections, 17 runs: 2 to 3 s each on 4 vCPUs, summing to 36 s.", "Its runs, timed or not, include those on the perfect crystal, and the semilocal search for the defect's structures."]}}